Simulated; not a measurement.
{"step": "Al(CH3)3F* → Al(CH3)3* + F*", "face": "Mo(111)", "about": "Part of a network of reactions for the thermal atomic layer deposition of Mo on itself. The slab was cut from the crystal at rev-vdW-DF2's lattice (a = 3.149 Å), and is 9.7 Å thick, with its lowest 50% of atoms held. In rev-vdW-DF2 its surface energy is 8% above that of the lowest face that was tried, (110). In rev-vdW-DF2's tests of this slab with Cl, CO and an adatom, a finer k-mesh than the energies' moved an energy of adsorption by up to 0.03 eV (1.5%), a wider cell (where the site was the same) by 0.010 eV (0.6%), and more held layers by 0.06 eV (3.7%), where the percentages are of those energies' mean size.", "method": "Plane-wave PAW DFT in our DFT code. rev-vdW-DF2 made the structures and vibrations, from starts that learned potentials proposed, and r²SCAN+rVV10, optB88-vdW and RPBE are single points on those structures. optB88-vdW is close kin to rev-vdW-DF2, so their agreement shows little, and RPBE has no dispersion, so it binds large fragments too weakly. A star marks what is adsorbed. Each fragment is alone in its cell on a clean face, where a film that grows is crowded and rough. Energies are electronic, with no zero-point energy unless they say so. The slab is Mo84, with its lowest 42 atoms held, in a cell of 1.20 nm² by 27.5 Å, with a dipole correction. Its k-mesh is 2×2 shifted for structures and 3×3 shifted for energies, which are extrapolated from a Gaussian smearing of 0.2 eV. Each energy had a search for lower electronic states. rev-vdW-DF2's also tested for a magnet, and the other methods have spin only where it found one. Wavenumbers are with the slab held still, so by the reduced mass the stretch of a bond to one of its atoms is too low, by up to about half where that atom is much the lighter. Reactants and products are each at their lowest found, and apart, from runs that aren't among those timed here. For a metal complex that any cycle doses, a whole silane, H2, O2, O3 and N2O, that is only among the forms in which it lands from the gas. Atoms count as bonded within 1.22 times the sum of their covalent radii plus 0.1 Å, and hollows of different stacking aren't told apart.", "search": "The learned potential PET-MAD began 18 scans and 40 guesses with the bonds half made, and refined the lowest, which it also tried at 24 other places. Another learned potential climbed from 32 copies of the lowest tops. DFT tried 2 of the lowest paths, and a lower one may exist. Moves between sites and conformers are taken to be faster than the step. One calculator jumped between all these structures, which is the likely cause of any warning on its trajectory's energy.", "known_errors": ["Against 15 barriers of small molecules on Ru, Rh, Ir and NiAl, derived from measurements (three are those of functionals that match molecular beams, one of them RPBE), the mean absolute error was 0.41 eV (46% of the mean size) in rev-vdW-DF2, 0.50 (55%) in r²SCAN+rVV10, 0.35 (39%) in optB88-vdW and 0.16 (18%) in RPBE. On average rev-vdW-DF2 put the 7 from the gas 0.56 eV (77%) too low, the 5 splittings on the surface 0.29 eV (31%) too low and the 3 recombinations 0.28 eV (22%) too high. In rev-vdW-DF2, 29 differences between them of over 0.2 eV (0.87 on average) were 58% off, and 86% had the right sign. So rev-vdW-DF2 missed our pass mark (0.2 eV and 25%, with differences under 50% off and 85% right in sign). RPBE met it. Trends between faces are barely tested. No measured case had a halogen, a precursor or a large ligand, or was on Mo or a silicide.", "In all 26 whole reactions that were checked against tabulated enthalpies (of metal halides, carbonyls and RuO₄), all four methods put the way from the gaseous precursor to the film too far uphill, by a mean 1.6 to 1.9 eV a molecule (47% to 57% of the mean size). Their spread doesn't show this error, and how it's shared among the steps is unknown.", "A random 162 steps were searched again on PET-MAD alone, about three times as hard and from another seed. In rev-vdW-DF2 its top was over 0.1 eV lower (about 14% of a typical barrier) in 24, and that much higher in 11. Only 10 of the lower ones were converged saddles that lead to the products, and those were at most 0.5 eV lower.", "As a test of the program alone, VASP made r²SCAN+rVV10 single points on the same structures for 1099 steps of smaller fragments without spin. Its barriers differed from our DFT code's by a mean 0.004 eV (0.6% of their mean size), and by at most 0.03."], "outcome": "The top is a saddle that was converged on DFT's forces, with a negative curvature along its mode. DFT relaxations from its two sides gave the structures before and after it. Those could stop at 0.05 eV/Å, so either may be a shelf and no true minimum. The saddle's mode hardly changes the reacting Al–F distance, so it's mainly another motion, such as a turn, a slide or an approach to the slab.", "top_above_the_reactants_eV": {"rev-vdW-DF2": 0.16, "r²SCAN+rVV10": 0.16, "optB88-vdW": 0.25, "RPBE": 0.31, "range": "0.15 eV, 68% of their mean size (0.09 eV without RPBE)"}, "reaction_energy_eV": {"rev-vdW-DF2": -1.16, "r²SCAN+rVV10": -1.25, "optB88-vdW": -0.94, "RPBE": -1.02, "range": "0.31 eV, 28% of their mean size (0.31 eV without RPBE)", "signs": "agree"}, "rates": {"about": "By transition-state theory, at kT/h over the highest in free energy of the top and the two sides, with no tunnelling, diffusion or count of equivalent paths. Where two fragments meet, a constant is per site, and is to be multiplied by both coverages. The adsorbate's atoms vibrate harmonically on a rigid slab, with imaginary modes and those under 50 cm⁻¹ raised to that, which understates the entropy of what is loosely bound.", "°C": [200, 300, 400], "forward": {"rev-vdW-DF2_zero_point_change_to_the_top_eV": -0.02, "rev-vdW-DF2_prefactor_over_the_top_at_300_°C_per_s": "1.3e+12", "log10_rate_constant_per_s": {"rev-vdW-DF2": [10.6, 10.9, 11.1], "r²SCAN+rVV10": [10.6, 10.9, 11.1], "optB88-vdW": [9.6, 10.0, 10.4], "RPBE": [9.0, 9.6, 9.9], "range": [1.6, 1.3, 1.2], "range_without_RPBE": [1.0, 0.9, 0.7]}}, "backward": {"rev-vdW-DF2_zero_point_change_to_the_top_eV": 0.02, "rev-vdW-DF2_prefactor_over_the_top_at_300_°C_per_s": "5.9e+12", "log10_rate_constant_per_s": {"rev-vdW-DF2": [-1.4, 1.0, 2.8], "r²SCAN+rVV10": [-2.4, 0.2, 2.1], "optB88-vdW": [-0.1, 2.2, 3.7], "RPBE": [-1.6, 0.9, 2.7], "range": [2.3, 2.0, 1.6], "range_without_RPBE": [2.3, 2.0, 1.6]}}}, "in_rev-vdW-DF2": {"apart": {"Al(CH3)3F*": "C to 1 Mo (×2); H to 1 Mo (×2); F to 1 Mo", "Al(CH3)3*": "Al to 7 Mo; C to 1 Mo (×3)", "F*": "F to 1 Mo"}, "along_the_path": {"before": {"eV_against_the_top_on_the_structures_mesh": -0.02, "parting_Al1–F14_Å": 1.8, "bonded": "Al to 2 Mo; C to 1 Mo (×2); H to 1 Mo (×2); F to 1 Mo"}, "top": {"eV_against_the_top_on_the_structures_mesh": 0.0, "parting_Al1–F14_Å": 1.83, "bonded": "Al to 2 Mo; C to 1 Mo (×2); H to 1 Mo (×2); F to 1 Mo"}, "after": {"eV_against_the_top_on_the_structures_mesh": -1.45, "parting_Al1–F14_Å": 3.58, "bonded": "Al to 7 Mo; C to 1 Mo (×3); F to 2 Mo"}}, "at_the_top": {"bonds_to_the_slab_Å": {"Al1–Mo(s)": [3.08, 3.15], "C2–Mo(s)": [2.24], "H4–Mo(s)": [2.13], "C10–Mo(s)": [2.23], "H13–Mo(s)": [2.08], "F14–Mo(s)": [2.12]}, "own_bonds_Å": {"Al1–C2": 2.16, "Al1–C6": 1.99, "Al1–C10": 2.22, "Al1–F14": 1.83}, "bader_charge_e": -0.71, "bader_charges_e": {"Al1": 2.22, "C2": -0.77, "C6": -0.64, "C10": -0.73, "F14": -0.87}, "work_function_eV": {"clean": 4.27, "with_it": 4.21}, "d_band_centre_of_the_bonded_atoms_when_clean_eV": -0.09, "largest_move_of_a_slab_atom_Å": 0.14, "wavenumbers_cm-1": "47i 39 83 86 108 136 161 182 193 203 278 302 342 378 405 422 473 548 575 585 620 664 685 719 1159 1181 1204 1324 1351 1398 1411 1417 1422 2568 2662 2872 2915 2931 2980 2983 2986 2993", "structure_Å": "Al1 0.00 0.00 2.12; C2 2.11 -0.41 2.33; H3 2.77 0.48 2.48; H4 2.73 -1.26 1.93; H5 1.86 -0.77 3.34; C6 -0.45 0.29 4.04; H7 -1.51 0.57 4.15; H8 -0.28 -0.58 4.69; H9 0.14 1.13 4.44; C10 -1.07 -1.94 2.22; H11 -0.25 -2.23 2.90; H12 -1.96 -1.72 2.85; H13 -1.26 -2.92 1.67; F14 -0.20 1.79 1.80; Mo(s) -1.69 -1.61 0.11; Mo(s) 2.43 -0.17 0.12; Mo(s) -0.88 2.74 0.03"}}, "run_times": ["a search for a fragment's poses with the learned potential PET-MAD (98 atoms): 760 s on 16 vCPUs (AMD EPYC).", "a search for a step's saddles with the learned potential PET-MAD (98 atoms): 2,327 s on 16 vCPUs (AMD EPYC).", "rev-vdW-DF2 search for a saddle and its ends in our DFT code, with the learned potential PET-MAD choosing the steps, 2 runs (98 atoms): 912 to 1,876 s each on 16 vCPUs (AMD EPYC, Intel Xeon).", "rev-vdW-DF2 relaxation of a slab in our DFT code (84 atoms): 71 s on 16 vCPUs (Intel Xeon).", "rev-vdW-DF2 single point on a slab in our DFT code, with a search for lower electronic states, 3 runs (84 to 98 atoms): 73 to 595 s each on 16 vCPUs (AMD EPYC, Intel Xeon).", "r²SCAN+rVV10 single point on a slab in our DFT code, with a search for lower electronic states, 2 runs (84 to 98 atoms): 220 to 399 s each on 16 vCPUs (AMD EPYC, Intel Xeon).", "optB88-vdW single point on a slab in our DFT code, with a search for lower electronic states, 2 runs (84 to 98 atoms): 70 to 240 s each on 16 vCPUs (AMD EPYC, Intel Xeon).", "RPBE single point on a slab in our DFT code, with a search for lower electronic states, 2 runs (84 to 98 atoms): 80 to 98 s each on 16 vCPUs (AMD EPYC).", "searches for saddles and their ends with a learned potential, and not DFT (98 atoms): 32 s on one shared H100.", "rev-vdW-DF2 force constants of an adsorbate by finite differences in our DFT code, 3 runs (98 atoms): 650 to 2,700 s each on 16 vCPUs (AMD EPYC, Intel Xeon)."]}